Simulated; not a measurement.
{"formula": "Ca2SiO4", "space_group": "P2_1/c", "property": "point defect", "of": {"defect": "interstitial H"}, "method": {"name": "DD-RSH-CAM supercell at one k-point, with the atoms held where r²SCAN left them after a search in PBEsol, and corrected for its size", "program": "VASP 6.6.1, with our DFT code for the band gap and the permittivities, and pydefect 0.10.1 for the correction", "known_error": "Hydrogen's levels were 0.13 eV from measured ones on average in eight semiconductors, though in wide gaps it came out deep where a shallow state is also seen."}, "notes": ["Charges from +1 to −1 were calculated, in a supercell of 112 atoms whose images lie 11.5 Å apart. There, at one mean-value k-point, away from Γ, VASP relaxed eleven defect structures with PBEsol, and then, with r²SCAN, the best at each charge that the defect held. A relaxation stops, often at its first step in the second functional, once it is predicted to gain under 4 meV more in the first or 8 meV in the second, and that gain is counted. One that runs out of steps may have up to 50 meV left. The size correction (after Kumagai and Oba) uses a static permittivity of 11.0 to 13.6 by axis.", "Only its likeliest places were calculated, so a lower one may have been missed. Only the nearest neighbours are listed, so longer bonds may be left out.", "In our tests on nine oxides of Zn, Cd or main-group metals, DD-RSH-CAM's gap was always wider than the measured one, by 0.7 eV on average. So this gap may be too wide, and levels may lie nearer one edge or both than is given.", "The remaining notes are on the crystal's structure and ground state.", "A real form can lie above another if it is made at high pressure or temperature. DFT can also misrank two forms, as r²SCAN puts rutile above anatase, and hcp Co above bcc.", "The gap in r²SCAN is typically 20 to 30% too narrow, by our tests."], "values": {"host_band_gap_eV": 8.56, "stable_charges": [1, -1], "transition_levels": [{"charges": "+1/-1", "above_valence_band_eV": 5.65, "below_conduction_band_eV": 2.91}]}, "structure": {"cell": {"a": 5.505, "b": 6.738, "c": 10.387, "beta": 117.03}, "sites": [["Ca", "4e", 0.017, 0.0023, 0.2985], ["Ca", "4e", 0.2952, 0.6562, 0.5688], ["Si", "4e", 0.3494, 0.2184, 0.5817], ["O", "4e", 0.1499, 0.1679, 0.1375], ["O", "4e", 0.2752, 0.1704, 0.9271], ["O", "4e", 0.2755, 0.5138, 0.0583], ["O", "4e", 0.3287, 0.7501, 0.3066]], "relaxed_in": "r²SCAN", "starting_structure": "a measured one from the Crystallography Open Database"}, "ground_state": {"method": "r²SCAN", "program": "our DFT code", "energy_above_hull_meV_per_atom": 14, "magnetic_order": "none"}, "notes_on_the_results": {"notes": ["VASP then ran DD-RSH-CAM on three of the defect's structures and on the perfect cell, with the atoms held. Those are the states that were stable in r²SCAN or might become so, and the hybrid hasn't tested any other charge. The valence-band top is the perfect cell's highest level, moved by r²SCAN's step from its k-point to the true top, and the gap of 8.6 eV is DD-RSH-CAM's by our DFT code. DD-RSH-CAM's share of exact exchange falls from 100% at short range to 32% at long range, which is the inverse of the crystal's electronic permittivity, and is half way between at 0.3 Å.", "As the Fermi level rises through the gap, the defect's charge goes from +1 to −1. (+1/−1) lies 5.65 eV above the valence-band top and 2.91 eV below the conduction-band bottom. It takes more than one electron at once (negative U), and there the charge 0 lies 1.43 eV higher.", "Counting from the valence-band top, the study from r²SCAN's energies, in HSE06's gap of 6.6 eV, has (+1/−1) at 4.05 eV. That puts (+1/−1) 2.59 eV below HSE06's conduction-band bottom.", "At a charge of +1, it has 1 O at 1.08 Å. At a charge of −1, it has 1 Si at 1.61 Å and 2 Ca at 2.01 to 2.16 Å.", "The remaining notes are on the crystal's structure and ground state.", "The crystal lies 14 meV per atom above another structure of this formula, a measured one (COD 9014595) in space group Pnma."]}, "run_times": {"this_property": ["Our DFT code, r²SCAN DFPT permittivity and Born charges with their ground state (28 atoms, 30 k-points, further k-points of its own for the field's response): 10 s on 16 vCPUs (AMD EPYC).", "Our DFT code, RPA@r²SCAN dielectric matrix at one q-point with its ground state (28 atoms, 2 k-points, 1,432 empty bands, 150 eV screening cutoff): 42 s on 16 vCPUs (AMD EPYC).", "Our DFT code, DD-RSH-CAM single point (28 atoms, 18 k-points): 80 s on 16 vCPUs (AMD EPYC).", "Our DFT code, r²SCAN single point (28 atoms, 30 k-points): 12 s on 4 vCPUs (AMD EPYC).", "Our DFT code, HSE06 single point (28 atoms, 18 k-points): 55 s on 16 vCPUs (AMD EPYC).", "Our DFT code, r²SCAN single point with band energies (28 atoms, 72 k-points, bands at 4 k-points): 8 s on 16 vCPUs (AMD EPYC).", "Our DFT code, r²SCAN DFPT Γ-point phonons, permittivity and Born charges with their ground state (28 atoms, 30 k-points, further k-points of its own for the field's response): 61 s on 16 vCPUs (AMD EPYC).", "pydefect, finite-size charge corrections, 13 runs: 2 to 3 s each on 4 vCPUs, summing to 32 s.", "Its runs, timed or not, include those on the perfect crystal, and the semilocal search for the defect's structures."]}}